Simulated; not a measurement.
{"formula": "NbFeRh6", "space_group": "P4/mmm", "property": "plasma frequency and Fermi velocity", "method": {"name": "r²SCAN", "program": "The DFT code and BoltzTraP2 26.3.1", "known_error": "In our tests on 28 metals, its plasma frequencies missed the measured ones by 13% in the median and were mostly too high, most of all in the magnets Fe and FeSn, at 1.7 and 2.6 times the measured."}, "notes": ["BoltzTraP2 interpolated the bands from 1125 irreducible k-points. The sums over the Fermi surface are at 300 K, without spin–orbit coupling. The plasma frequency is Drude's, unscreened. All electrons are taken to have one mean free path λ, which isn't calculated. Correlations that make electrons heavier are left out.", "These are the figures of the magnetic order that is given, and can change much with that order.", "The remaining notes are on the crystal's structure and ground state.", "r²SCAN puts the magnetic metals Cr, Fe and Co too low in energy beside many of their compounds, so one that has been made can seem unstable, most of all where that element is among its competing phases.", "r²SCAN can give a metal moments that are too large, or that the real one lacks, and can choose the wrong order."], "structure": {"cell": {"a": 5.416, "c": 3.817}, "sites": [["Nb", "1a", 0, 0, 0], ["Fe", "1c", 0.5, 0.5, 0], ["Rh", "2f", 0, 0.5, 0], ["Rh", "4k", 0.2532, 0.2532, 0.5]], "relaxed_in": "r²SCAN", "starting_structure": "a calculated one from the Alexandria database"}, "values": {"plasma_frequency_eV": 5.17, "rms_fermi_velocity_1e5_m_per_s": 4.8, "resistivity_times_mean_free_path_1e-16_ohm_m2": 9.51, "lowest_plasma_frequency_eV": 4.88, "highest_plasma_frequency_eV": 5.31, "resistivity_times_mean_free_path_along_best_axis_1e-16_ohm_m2": 9.19, "resistivity_times_mean_free_path_along_worst_axis_1e-16_ohm_m2": 10.2, "spin_polarisation_of_current_percent": -4}, "ground_state": {"method": "r²SCAN", "program": "dft", "energy_above_hull_meV_per_atom": 14, "magnetic_order": "ferromagnetic"}, "notes_on_the_results": {"notes": ["The plasma frequency is 5.31 eV in the ab plane and 4.88 along c, with a root mean square of 5.17.", "The resistivity times λ is 9.19 × 10⁻¹⁶ Ω m² in the ab plane and 10.2 along c, with a harmonic mean of 9.51.", "The mean plasma frequency is 3.59 eV for the majority spin and 3.73 eV for the minority spin, which add in squares. In these sums the two spins have 0.33 and 0.29 states per eV and atom, with root-mean-square velocities of 4.57 and 5.03 × 10⁵ m/s. With one relaxation time, the current's spin polarisation is 4%, in favour of the minority spin."]}, "run_times": {"this_property": ["r²SCAN single point with band energies, 9 runs (8 atoms, 896 k-points, spin-polarised): from 11 s (bands at 375 k-points) to 29 s (bands at 320 k-points) on 16 vCPUs (AMD EPYC), summing to 2.8 min.", "BoltzTraP2, band interpolation and Boltzmann transport, 4 runs (8 atoms, 18 bands): from 10 s (80 irreducible k-points) to 20 s (1,125 irreducible k-points) on 4 vCPUs (AMD EPYC), summing to 52 s.", "Together these used 49 vCPU-minutes."]}}